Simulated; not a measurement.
{"formula": "Eu2IBr3", "space_group": "P6_3mc", "property": "electric field gradients and quadrupole couplings", "method": {"name": "r²SCAN+rVV10", "program": "dft", "known_error": "In our tests on 74 crystals, none a known magnet or with a U, 83 quadrupole couplings lay typically 10% from the measured ones, but small ones can be far off, and in four salts with nearly degenerate d orbitals Fe's Mössbauer splittings were mostly 1.6 to 3 times too large."}, "notes": ["The gradients are for atoms at rest. Vzz is the tensor's principal value of largest size. A coupling is the size of eQVzz/h, for the isotope's tabulated quadrupole moment Q (Stone, IAEA, INDC(NDS)-0833, 2021). A site's number counts its element's sites in the structure's order.", "Spin–orbit coupling is left out, which can move the gradients at and beside Eu and I. In our tests it moved some heavy elements' by next to nothing, and Bi's in Bi₂Se₃ by over half.", "We haven't compared a gradient at Eu with measurement, so the known error doesn't cover it.", "The gradients are those of the magnetic state, whose order, uneven filling of the orbitals or slight distortion can give a site a gradient or an asymmetry that the structure's symmetry forbids. Where it makes a site's atoms differ, the largest is given. An NQR line leaves out the hyperfine field of that order, which would split it.", "The remaining notes are on the crystal's structure and ground state.", "r²SCAN can make the volume of a compound of divalent Eu 5% too small.", "r²SCAN puts europium's filled 4f states too high, so the real gap may be much wider than r²SCAN's.", "With spin–orbit coupling a gap in r²SCAN+rVV10 is usually too narrow, so it needn't be nearer the real one than the gap without.", "r²SCAN+rVV10 can choose the wrong magnetic order, or give one to a crystal that really has none."], "caution": "The crystal's structure or ground state is in some doubt; see the notes after the results.", "values": {"sites": {"Eu1": {"Vzz_1e21_V_per_m2": 3.2, "asymmetry": 0.0, "isotope": "151Eu", "quadrupole_coupling_size_MHz": 69.8, "highest_NQR_line_MHz": 20.9}, "Eu2": {"Vzz_1e21_V_per_m2": 6.45, "asymmetry": 0.0, "isotope": "151Eu", "quadrupole_coupling_size_MHz": 141, "highest_NQR_line_MHz": 42.2}, "I": {"Vzz_1e21_V_per_m2": 1.06, "asymmetry": 0.0, "isotope": "127I", "quadrupole_coupling_size_MHz": 17.6, "highest_NQR_line_MHz": 5.27}, "Br1": {"Vzz_1e21_V_per_m2": -3.42, "asymmetry": 0.0, "Vzz_axis": "along c", "isotope": "79Br", "quadrupole_coupling_size_MHz": 25.5, "highest_NQR_line_MHz": 12.8}, "Br2": {"Vzz_1e21_V_per_m2": -3.45, "asymmetry": 0.0, "Vzz_axis": "along c", "isotope": "79Br", "quadrupole_coupling_size_MHz": 25.8, "highest_NQR_line_MHz": 12.9}, "Br3": {"Vzz_1e21_V_per_m2": -2.45, "asymmetry": 0.0, "Vzz_axis": "along c", "isotope": "79Br", "quadrupole_coupling_size_MHz": 18.3, "highest_NQR_line_MHz": 9.16}}}, "structure": {"cell": {"a": 4.516, "c": 25.201}, "sites": [["Eu", "2b", "1/3", "2/3", 0], ["Eu", "2b", "1/3", "2/3", 0.263], ["I", "2b", "1/3", "2/3", 0.5756], ["Br", "2a", 0, 0, 0.2022], ["Br", "2a", 0, 0, 0.4402], ["Br", "2b", "1/3", "2/3", 0.8248]], "relaxed_in": "r²SCAN+rVV10", "starting_structure": "a calculated one from the Open Quantum Materials Database"}, "ground_state": {"method": "r²SCAN+rVV10", "program": "dft", "energy_above_hull_meV_per_atom": 66, "magnetic_order": "ferromagnetic", "kind_of_order_is_decided_in_this_method": false}, "notes_on_the_results": {"notes": ["By Löwdin's projections, Br1's p orbital along the axis of Vzz holds 1.82 electrons, and the two across it 1.79 each on average; Br2's p orbital along the axis of Vzz holds 1.81 electrons, and the two across it 1.79 each on average; Br3's p orbital along the axis of Vzz holds 1.82 electrons, and the two across it 1.79 each on average. These counts move charge from anions to cations, so they compare only between sites with like neighbours, and to about 0.03 electron. In our tests an imbalance of under 0.2 electron followed the gradient poorly.", "The remaining notes are on the crystal's structure and ground state.", "The magnetic order is undecided, since the lowest states are too close to rank with confidence.", "The gap depends on the order: in r²SCAN+rVV10 and on the same k-points, another state, with opposed spins and no net moment, has a gap that is 0.05 eV wider."]}, "run_times": {"this_property": ["r²SCAN+rVV10 single point with electric field gradients (12 atoms, 128 k-points, spin-polarised): 74 s on 16 vCPUs (Intel Xeon).", "r²SCAN+rVV10 single point (12 atoms, 128 k-points, spin-polarised): 34 s on 16 vCPUs (AMD EPYC).", "Together these used 29 vCPU-minutes."]}}